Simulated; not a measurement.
{"formula": "PbCN2", "space_group": "Pnma", "property": "band gap under pressure", "method": {"name": "r²SCAN+rVV10, from cells of slightly less and more volume with the shape and atoms relaxed, at 0 K", "program": "dft", "known_error": "In our tests of r²SCAN on nine mostly stiff crystals without moments, the gap's dE/d ln V was on average 1.0 eV from the measured one and its dE/dP 7 meV per GPa, though a soft crystal's error per GPa can be many times that."}, "notes": ["Its molecules, chains or layers are only weakly bound to one another, so the modulus, and any slope per GPa, is rough.", "The slopes leave out spin–orbit coupling, which can change them.", "The remaining notes are on the crystal's structure and ground state.", "With spin–orbit coupling a gap in r²SCAN+rVV10 is usually too narrow, so it needn't be nearer the real one than the gap without."], "caution": "Some of these results are doubtful; see the notes after them.", "values": {"gap_slope_with_pressure_meV_per_GPa": -24.5, "gap_slope_with_log_volume_eV": 0.94, "least_direct_gap_slope_with_log_volume_eV": -0.33, "hydrostatic_bulk_modulus_GPa": 38.3}, "structure": {"cell": {"a": 5.535, "b": 3.83, "c": 11.714}, "sites": [["Pb", "4c", 0.1097, 0.25, 0.1378], ["C", "4c", 0.3814, 0.25, 0.9005], ["N", "4c", 0.0812, 0.25, 0.6425], ["N", "4c", 0.1723, 0.25, 0.9392]], "relaxed_in": "r²SCAN+rVV10", "starting_structure": "a calculated one from the Materials Project"}, "ground_state": {"method": "r²SCAN+rVV10", "program": "dft", "energy_above_hull_meV_per_atom": 53, "band_gap_eV": 1.97, "band_gap_with_spin_orbit_eV": 1.83, "magnetic_order": "none"}, "notes_on_the_results": {"notes": ["With 2% less and more volume (steps of 0.02 in ln V), and the shape and atoms relaxed, the pressure changes by +0.83 and −0.70 GPa, which is a bulk modulus of 38.3 GPa. Each 1% of volume changes a by 0.06%, b by 0.27% and c by 0.67%.", "The r²SCAN+rVV10 gap changes by −20 meV when squeezed and by +17 meV when stretched, so dE/d ln V is 0.94 eV and dE/dP is −24.5 meV per GPa.", "The least direct gap changes by +5 meV when squeezed and by −8 meV when stretched, so its dE/d ln V is −0.33 eV and its dE/dP is 8.6 meV per GPa.", "A slope of under 1 eV in the volume is within the method's error, so even its sign is unsure.", "The remaining notes are on the crystal's structure and ground state.", "Spin–orbit coupling narrows the gap in r²SCAN+rVV10 little, if at all. In our tests on such compounds of Pb, Bi or Po, that gap was typically 20 to 30% narrower than HSE06's, which may itself be too wide."]}, "run_times": {"this_property": ["r²SCAN+rVV10 relaxation in a fixed cell, 8 runs (16 atoms, 160 k-points): from 12 s (3 steps) to 24 s (8 steps) on 16 vCPUs (AMD EPYC), summing to 2.3 min.", "r²SCAN+rVV10 single point with band energies, 3 runs (16 atoms, 32 k-points, bands at 39 k-points): 6 to 8 s each on 16 vCPUs (AMD EPYC), summing to 22 s.", "Together these used 43 vCPU-minutes."]}}